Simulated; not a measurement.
{"formula": "TaRu3P2", "space_group": "Pmc2_1", "property": "relaxed structure and formation energy", "method": {"name": "r²SCAN", "program": "dft", "known_error": "On compounds other than oxides and halides in our tests, it missed measured formation enthalpies by 0.06 eV per atom and volumes by 1.6% on average. Its competing phases and elements may have used any of our builds. Put on one zero, their energies agreed within 0.13 meV per atom in nine of ten, but about one magnetic run in fifty ended in another state."}, "notes": ["A learned potential took the relaxation's first steps, and DFT finished it. No distortion of lower symmetry was looked for, except any that an order of spins or orbitals brings, so the crystal may be unstable against one.", "The values with spin–orbit coupling rest on a further run, with no atom moved. All the others leave it out.", "The hull is built from a list of measured and predicted phases of these elements, in the same method. Most of those were relaxed by a learned potential and then loosely by DFT, which in a few left the potential's cell as it was.", "In our tests the cohesive energies of 22 transition metals missed by 0.4 eV per atom on average, and a compound carries its elements' errors in proportion.", "The states at the Fermi level are averaged over about 0.1 eV.", "A label such as Ru1 counts that element's sites, in the structure's order.", "The formation energy is relative to bcc Ta, hcp Ru and black P (measured enthalpies usually start from red P or else from white P, which lies higher).", "Our list of phases has no other structure of this formula, so none was compared."], "structure": {"cell": {"a": 3.784, "b": 6.887, "c": 6.255}, "sites": [["Ta", "2a", 0, 0.0911, 0], ["Ru", "2a", 0, 0.3181, 0.3809], ["Ru", "2b", 0.5, 0.182, 0.6722], ["Ru", "2b", 0.5, 0.4049, 0.0624], ["P", "2a", 0, 0.3794, 0.7486], ["P", "2b", 0.5, 0.1367, 0.296]], "relaxed_in": "r²SCAN", "before_relaxation": {"source": "a guess, made by putting other elements into another crystal's structure, and relaxing or resizing it with learned potentials", "space_group": "Pmc2_1", "cell": {"a": 3.81, "b": 6.859, "c": 6.231}, "sites": [["Ta", "2a", 0, 0.0888, 0], ["Ru", "2a", 0, 0.3208, 0.3766], ["Ru", "2b", 0.5, 0.1878, 0.6713], ["Ru", "2b", 0.5, 0.3939, 0.0565], ["P", "2a", 0, 0.3741, 0.7514], ["P", "2b", 0.5, 0.1344, 0.298]]}}, "values": {"formation_energy_eV_per_atom": -0.653, "energy_above_hull_meV_per_atom": 13, "cohesive_energy_eV_per_atom": 6.26, "band_gap_eV": 0.0, "states_at_fermi_level_per_eV_per_atom": 0.54, "unenhanced_sommerfeld_coefficient_mJ_per_K2_per_mol_of_atoms": 1.27, "density_g_per_cm3": 11.12, "volume_Å3_per_atom": 13.59, "magnetic_order": "none", "formation_energy_with_spin_orbit_eV_per_atom": -0.649, "band_gap_with_spin_orbit_eV": 0.0, "states_at_fermi_level_with_spin_orbit_per_eV_per_atom": 0.54, "dimensions_of_bonding": 3, "is_polar": true, "nearest_neighbours_Å": {"Ru–P": 2.24, "Ta–P": 2.53}, "neighbours": {"Ta": "5 P (1 at 2.53, 2 at 2.67 and 2 at 2.77 Å), 8 Ru at 2.85 to 2.91 Å and 2 Ta at 3.37 Å [1 more P at 3.59 Å]", "Ru1": "4 P (1 at 2.24, 2 at 2.33 and 1 at 2.34 Å), 6 Ru (2 at 2.79, 2 at 2.81 and 2 at 2.92 Å) and 2 Ta at 2.85 and 2.91 Å [RuP₄ tetrahedron, angles 101 to 114°]", "Ru2": "4 P (1 at 2.33, 1 at 2.37 and 2 at 2.38 Å), 4 Ru (2 at 2.79, 1 at 2.88 and 1 at 2.93 Å) and 4 Ta (2 at 2.86 and 2 at 2.88 Å) [RuP₄ tetrahedron, angles 102 to 118°]", "Ru3": "5 P (1 at 2.35, 2 at 2.67 and 2 at 2.73 Å), 6 Ru at 2.81 to 2.93 Å and 2 Ta at 2.90 Å", "P1": "8 Ru (4 at 2.24 to 2.38 and 4 at 2.67 to 2.73 Å) and 1 Ta at 2.53 Å", "P2": "5 Ru (3 at 2.33, 1 at 2.35 and 1 at 2.37 Å) and 4 Ta (2 at 2.67 and 2 at 2.77 Å)"}, "lowest_mixture_of_other_formulas": [{"formula": "Ru3P2", "space_group": "P-3m1", "share_of_atoms": 0.417, "formation_energy_eV_per_atom": -0.557, "structure_is_from": "Alexandria"}, {"formula": "TaRu2P", "space_group": "Pnma", "share_of_atoms": 0.333, "formation_energy_eV_per_atom": -0.668, "structure_is_by_analogy": true}, {"formula": "TaRuP", "space_group": "Pnma", "share_of_atoms": 0.25, "formation_energy_eV_per_atom": -0.846, "structure_is_from": "the Materials Project"}], "energy_above_that_mixture_meV_per_atom": 13}, "notes_on_the_results": {"notes": ["Through its 5 P, Ta shares edges with 4 Ta and 8 Ru, and corners with 4 Ta (Ta–P–Ta 138°) and 12 Ru. Through its 4 P, Ru1 shares edges with 2 Ta and 6 Ru, and corners with 6 Ta and 10 Ru (Ru–P–Ru 109 to 136°). Through its 4 P, Ru2 shares edges with 4 Ta and 4 Ru, and corners with 2 Ta and 14 Ru (Ru–P–Ru 105 to 143°). Through its 5 P, Ru3 shares edges with 2 Ta and 10 Ru, and corners with 4 Ta and 12 Ru (Ru–P–Ru 121 to 143°).", "The relaxed crystal is itself among the listed phases, one built by analogy with a form of VRu₃P₂.", "No lower state came from starting with parallel or opposed spins. The first, coarse run had moments, which died in the relaxation."]}, "run_times": {"relaxation_and_ground_state": ["The learned potential PET-MAD, first guess at the structure, which DFT may not use (12 atoms): 9 s on 4 vCPUs (AMD EPYC).", "r²SCAN single point, 8 runs (12 atoms): from 7 s (224 k-points, light settings) to 32 s (540 k-points) on 4 vCPUs (AMD EPYC), summing to 2.5 min.", "r²SCAN single point, 5 runs (spin-polarised, light settings): from 20 s (12 atoms, 224 k-points) to 26 s (24 atoms, 112 k-points) on 16 vCPUs (AMD EPYC), summing to 1.9 min.", "r²SCAN relaxation, 2 runs (12 atoms, 224 k-points, spin-polarised): 31 s (8 steps) and 32 s (7 steps) on 16 vCPUs (AMD EPYC).", "r²SCAN single point with band energies (12 atoms, 280 k-points, bands at 244 k-points): 18 s on 16 vCPUs (AMD EPYC).", "r²SCAN single point with density of states (12 atoms, 128 k-points, 1,024-point k-mesh for the density of states): 16 s on 16 vCPUs (AMD EPYC).", "r²SCAN+SOC single point with density of states (12 atoms, 128 k-points, 1,024-point k-mesh for the density of states): 46 s on 16 vCPUs (AMD EPYC).", "Together these used 79 vCPU-minutes."]}}